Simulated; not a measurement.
{"formula": "Nb4MnRu3", "space_group": "P4/mmm", "property": "Bader charges", "method": {"name": "r²SCAN, with Bader's analysis of the density", "program": "our DFT code", "known_error": "In our tests on over 100 crystals, our DFT code's and VASP's mean charges of an element differed by 0.01 e in the median, and by about 0.3 e at most, in perchlorates, where our DFT code's match a calculation with all the electrons."}, "notes": ["Sites are numbered by element in the order of the structure's list, and are given only where an element's atoms differ by 0.05 e or more.", "A Bader charge is not an oxidation state: in a salt it's usually smaller, and in an alloy it also counts how the atoms share the space.", "Our own script averages the atoms' charges, and gives any maximum of the density on a bond between two like atoms of a non-metal or metalloid to those atoms.", "Electrons between the atoms, as in an electride, count as an atom's unless the density has a maximum there.", "The remaining notes are on the crystal's structure and ground state.", "r²SCAN can give a metal moments that are too large, or that the real one lacks, and can choose the wrong order."], "caution": "The crystal's structure or ground state is in some doubt; see the notes after the results.", "structure": {"cell": {"a": 3.067, "c": 13.104}, "sites": [["Nb", "2g", 0, 0, 0.1156], ["Nb", "2g", 0, 0, 0.3714], ["Mn", "1c", 0.5, 0.5, 0], ["Ru", "1d", 0.5, 0.5, 0.5], ["Ru", "2h", 0.5, 0.5, 0.238]], "relaxed_in": "r²SCAN", "starting_structure": "a calculated one from the Alexandria database"}, "values": {"mean_charges_e": {"Nb": 1.03, "Mn": -0.66, "Ru": -1.15}, "charges_of_unlike_sites_e": {"Nb1": 0.95, "Nb2": 1.11}, "mean_basin_volumes_Å3": {"Nb": 13.5, "Mn": 13.9, "Ru": 18.4}}, "ground_state": {"method": "r²SCAN", "program": "our DFT code", "energy_above_hull_meV_per_atom": 105, "magnetic_order": "antiferromagnetic"}, "notes_on_the_results": {"notes": ["The remaining notes are on the crystal's structure and ground state.", "The ground state leaves out spin–orbit coupling, which is strong on Ru, and can change or remove the moments, and with them the order and any gap."]}, "run_times": {"this_property": ["Our DFT code, r²SCAN single point with Bader charges (16 atoms, 392 k-points, spin-polarised): 71 s on 16 vCPUs (AMD EPYC)."]}}